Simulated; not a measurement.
{"formula": "Fe2RhPt8", "space_group": "C2/m", "property": "plasma frequency and Fermi velocity", "method": {"name": "r²SCAN", "program": "The DFT code and BoltzTraP2 26.3.1", "known_error": "In our tests on 28 metals, its plasma frequencies missed the measured ones by 13% in the median and were mostly too high, most of all in the magnets Fe and FeSn, at 1.7 and 2.6 times the measured."}, "notes": ["BoltzTraP2 interpolated the bands from 7352 irreducible k-points. The sums over the Fermi surface are at 300 K, without spin–orbit coupling. The plasma frequency is Drude's, unscreened. All electrons are taken to have one mean free path λ, which isn't calculated. Correlations that make electrons heavier are left out.", "These are the figures of the magnetic order that is given, and can change much with that order.", "The remaining notes are on the crystal's structure and ground state.", "r²SCAN puts the magnetic metals Cr, Fe and Co too low in energy beside many of their compounds, so one that has been made can seem unstable, most of all where that element is among its competing phases.", "The magnetic orders were compared without spin–orbit coupling, which is strong on Rh, and can change which is lowest.", "r²SCAN can give a metal moments that are too large, or that the real one lacks, and can choose the wrong order."], "values": {"plasma_frequency_eV": 4.04, "rms_fermi_velocity_1e5_m_per_s": 3.29, "resistivity_times_mean_free_path_1e-16_ohm_m2": 11.7, "lowest_plasma_frequency_eV": 3.35, "highest_plasma_frequency_eV": 4.57, "resistivity_times_mean_free_path_along_best_axis_1e-16_ohm_m2": 8.76, "resistivity_times_mean_free_path_along_worst_axis_1e-16_ohm_m2": 17.7, "spin_polarisation_of_current_percent": 25}, "structure": {"cell": {"a": 14.002, "b": 3.895, "c": 6.196, "beta": 106.33}, "sites": [["Fe", "4i", 0.2751, 0, 0.3535], ["Rh", "2a", 0, 0, 0], ["Pt", "4i", 0.0984, 0, 0.4567], ["Pt", "4i", 0.1814, 0, 0.9144], ["Pt", "4i", 0.3568, 0, 0.799], ["Pt", "4i", 0.4527, 0, 0.2715]], "relaxed_in": "r²SCAN", "starting_structure": "a calculated one from the Alexandria database"}, "ground_state": {"method": "r²SCAN", "program": "dft", "energy_above_hull_meV_per_atom": 38, "magnetic_order": "ferromagnetic"}, "notes_on_the_results": {"notes": ["The plasma frequency is 4.57 eV along b, 4.11 at 3° from the normal to the ab plane and 3.35 at 3° from a, with a root mean square of 4.04.", "The resistivity times λ is 8.76 × 10⁻¹⁶ Ω m² along b, 11.7 at 6° from the normal to the ab plane and 17.7 at 6° from a, with a harmonic mean of 11.7.", "The mean plasma frequency is 3.20 eV for the majority spin and 2.47 eV for the minority spin, which add in squares. In these sums the two spins have 0.34 and 0.51 states per eV and atom, with root-mean-square velocities of 4.11 and 2.59 × 10⁵ m/s. With one relaxation time, the current's spin polarisation is 25%, in favour of the majority spin."]}, "run_times": {"this_property": ["r²SCAN single point with band energies, 38 runs (11 atoms, 640 k-points, spin-polarised): from 34 s (bands at 342 k-points) to 2.6 min (bands at 320 k-points) on 16 vCPUs, summing to 49 min.", "BoltzTraP2, band interpolation and Boltzmann transport, 4 runs (11 atoms): from 9 s (18 bands, 128 irreducible k-points) to 47 s (18 bands, 2,740 irreducible k-points) on 4 vCPUs (Intel Xeon), summing to 84 s.", "BoltzTraP2, band interpolation and Boltzmann transport (11 atoms, 18 bands, 7,352 irreducible k-points): 2.6 min on 32 vCPUs (Intel Xeon).", "Together these used 15 vCPU-hours."]}}